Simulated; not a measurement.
{"formula": "C14H6Br2S4", "space_group": "P2_1/c", "property": "effective masses", "method": {"name": "r²SCAN+rVV10 without spin–orbit coupling or phonons, as the bare bands' conductivity masses, averaged over each edge's carriers at 300 K", "program": "The DFT code and BoltzTraP2 26.3.1"}, "notes": ["A carrier's mass is the harmonic mean over directions.", "The distance to the next band is the least at one k-point, among the states within 0.1 eV of the edge.", "A density-of-states mass gives the effective density of states at 300 K, and can lie under the conductivity mass where a band isn't parabolic.", "Values are capped at 50 mₑ. A heavier mass is only rough, and the interpolation's noise can make it far too light.", "Coordinates of k are in the reciprocal axes of the conventional cell."], "caution": "The crystal's structure or ground state is in some doubt; see the notes after the results.", "structure": {"cell": {"a": 3.868, "b": 11.759, "c": 15.354, "beta": 94.33}, "sites": [["C", "4e", 0.0082, 0.0184, 0.3773], ["C", "4e", 0.0413, 0.0206, 0.7095], ["C", "4e", 0.1347, 0.6237, 0.1117], ["C", "4e", 0.2229, 0.5554, 0.2647], ["C", "4e", 0.33, 0.5379, 0.3552], ["C", "4e", 0.441, 0.0556, 0.0007], ["C", "4e", 0.4956, 0.6081, 0.4175], ["H", "4e", 0.0547, 0.6015, 0.7684], ["H", "4e", 0.1322, 0.6745, 0.0531], ["H", "4e", 0.1514, 0.5279, 0.9293], ["S", "4e", 0.2534, 0.0962, 0.9006], ["S", "4e", 0.327, 0.6759, 0.207], ["Br", "4e", 0.3676, 0.241, 0.6005]], "relaxed_in": "r²SCAN+rVV10", "starting_structure": "a measured one from the Crystallography Open Database"}, "values": {"electron_mass_mₑ": 4.5, "electron_masses_by_direction_mₑ": {"at 2° from the normal to the ab plane": 3.4, "along b": 3.6, "at 2° from a": 10}, "electron_density_of_states_mass_mₑ": 3.5, "effective_density_of_conduction_states_at_300_K_per_cm3": 1.7e+20, "conduction_bottom_at": "zone-boundary point k = (0.5, 0, 0)", "distance_to_the_next_conduction_band_eV": 0.0, "hole_mass_mₑ": 6.2, "hole_masses_by_direction_mₑ": {"along a": 2.2, "normal to the ab plane": 37, "along b": "over 50"}, "hole_density_of_states_mass_mₑ": 6.5, "effective_density_of_valence_states_at_300_K_per_cm3": 4.2e+20, "valence_top_at": "Γ", "distance_to_the_next_valence_band_eV": 0.0}, "ground_state": {"method": "r²SCAN+rVV10", "program": "dft", "energy_above_hull_meV_per_atom": 237, "magnetic_order": "none"}, "notes_on_the_results": {"notes": ["Holes, whose edge lies at Γ: 2.21 mₑ along a, 37.3 normal to the ab plane and 140 along b, with a harmonic mean of 6.16. Their density-of-states mass, with all bands and valleys, is 6.49 mₑ. At the edge's own wavevector, the next band lies 0.02 eV lower. Among the states within 0.1 eV of the edge, that vertical distance falls to zero.", "The remaining notes are on the crystal's structure and ground state.", "In our tests on crystals of molecules, so narrow a gap in r²SCAN+rVV10 was typically 25 to 40% narrower than HSE06's, which may itself be too narrow."], "on_the_method": {"known_error": "We have no test on crystals of molecules or on bands as narrow as its electrons' and holes', whose masses depend strongly on the functional, and whose real carriers often hop as small polarons."}}, "run_times": {"this_property": ["r²SCAN+rVV10 single point with band energies, 5 runs (52 atoms, 20 k-points): from 23 s (bands at 32 k-points) to 68 s (bands at 320 k-points) on 16 vCPUs, summing to 3.8 min.", "BoltzTraP2, band interpolation and Boltzmann transport (52 atoms, 4 bands, 220 irreducible k-points): 2 s on 4 vCPUs (AMD EPYC).", "Together these used 61 vCPU-minutes."]}}